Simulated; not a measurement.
{"formula": "YPdPtSn", "space_group": "F-43m", "property": "plasma frequency and Fermi velocity", "method": {"name": "r²SCAN", "program": "The DFT code and BoltzTraP2 26.3.1", "known_error": "In our tests on 28 metals, its plasma frequencies missed the measured ones by 13% in the median and were mostly too high, most of all in the magnets Fe and FeSn, at 1.7 and 2.6 times the measured."}, "notes": ["BoltzTraP2 interpolated the bands from 220 irreducible k-points. The sums over the Fermi surface are at 300 K, without spin–orbit coupling. The plasma frequency is Drude's, unscreened. All electrons are taken to have one mean free path λ, which isn't calculated. Correlations that make electrons heavier are left out."], "values": {"plasma_frequency_eV": 5.27, "rms_fermi_velocity_1e5_m_per_s": 6.89, "resistivity_times_mean_free_path_1e-16_ohm_m2": 12.9}, "structure": {"cell": {"a": 6.76}, "sites": [["Y", "4a", 0, 0, 0], ["Pd", "4c", 0.25, 0.25, 0.25], ["Pt", "4d", 0.75, 0.75, 0.75], ["Sn", "4b", 0.5, 0.5, 0.5]], "relaxed_in": "r²SCAN", "starting_structure": "a calculated one from the Alexandria database"}, "ground_state": {"method": "r²SCAN", "program": "dft", "energy_above_hull_meV_per_atom": 73, "magnetic_order": "none"}, "notes_on_the_results": {"notes": ["On their own k-mesh, these sums have 0.43 states per eV and atom at the Fermi level."]}, "run_times": {"this_property": ["r²SCAN single point with band energies, 5 runs (4 atoms, 8×8×8 k-mesh): from 7 s (bands at 45 k-points) to 20 s (bands at 320 k-points) on 4 vCPUs (AMD EPYC), summing to 66 s.", "BoltzTraP2, band interpolation and Boltzmann transport, 3 runs (4 atoms, 4 bands): from 8 s (104 irreducible k-points) to 10 s (220 irreducible k-points) on 4 vCPUs (AMD EPYC), summing to 27 s.", "Together these used 6.2 vCPU-minutes."]}}